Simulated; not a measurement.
{"formula": "Ba2IrPdGa6", "space_group": "R-3m", "property": "Mössbauer parameters", "of": {"nucleus": "193Ir"}, "method": {"name": "r²SCAN", "program": "dft", "known_error": "These runs use's own PAW data, which differ from the ground state's."}, "notes": ["Spin–orbit coupling is left out, which can move the gradients at and beside Ir. In our tests it moved some heavy elements' by next to nothing, and Bi's in Bi₂Se₃ by over half."], "structure": {"cell": {"a": 6.605, "c": 17.768}, "sites": [["Ba", "6c", 0, 0, 0.207], ["Ir", "3a", 0, 0, 0], ["Pd", "3b", 0, 0, 0.5], ["Ga", "18h", 0.1346, 0.8654, 0.6145]], "relaxed_in": "r²SCAN", "starting_structure": "a calculated one from the Alexandria database"}, "values": {"sites": {"Ir": {"isomer_shift_mm_per_s": -0.02, "quadrupole_splitting_mm_per_s": 0.77, "Vzz_1e21_V_per_m2": 4.99, "asymmetry": 0, "Vzz_axis": "along c"}}}, "ground_state": {"method": "r²SCAN", "program": "dft", "energy_above_hull_meV_per_atom": 32, "magnetic_order": "none"}, "notes_on_the_results": {"notes": ["The parameters are for atoms at rest. Velocities are for the γ ray of 73 keV. The splitting has the sign of eQVzz, for the ground level's tabulated quadrupole moment Q of +751 mb (Stone, IAEA, INDC(NDS)-0833, 2021).", "By Löwdin's projections in the DFT code, Ir's d orbitals hold 8.13 electrons, and dxy + dx²−y² − (dxz + dyz)/2 − dz² is −0.14, with z along the axis of Vzz. These counts move charge from anions to cations, so they compare only between sites with like neighbours, and to about 0.03 electron. A positive imbalance makes Vzz more positive, but uneven p orbitals, which aren't counted, often outweigh it.", "The isomer shift is against Ir metal, from the density at the nucleus by a straight line that is fitted to the measured shifts of 7 sites. So few sites make the known error itself unsure, and five of them are complex ions, which we calculated in salts of our own choice."]}, "run_times": {"this_property": ["r²SCAN single point with electric field gradients (10 atoms, 2,000 k-points): 2.3 min on 4 vCPUs (Intel Xeon).", "r²SCAN single point with electric field gradients on a coarser k-mesh as a check (10 atoms, 1,024 k-points): 39 s on 4 vCPUs (Intel Xeon).", "r²SCAN single point (10 atoms, 432 k-points): 33 s on 4 vCPUs (Intel Xeon).", "Together these used 14 vCPU-minutes."]}}